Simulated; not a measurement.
{"formula": "V2WO6", "space_group": "P4_2/mnm", "property": "phonon spectrum", "method": {"name": "harmonic phonons by finite displacements in r²SCAN+U", "program": "The DFT code for the forces and phonopy 4.13 for the interpolation, with our own scripts for the force constants and sums", "known_error": "In our tests of r²SCAN on magnetic insulators, mostly with a U, the highest optical frequency at Γ, without any longitudinal shift, was typically 1% from the measured one and at worst 35% (17 crystals), and the entropy, which lacks the spins' part, up to 22% too low (4)."}, "notes": ["The force constants are from frozen waves at 8 distinct wavevectors, on a superlattice that is at least 13 Å across.", "The LO–TO splitting is from Born charges and ε∞ found by perturbation theory with PBEsol+U, on the crystal as relaxed in PBEsol+U, with a U of 2.4 eV on V and 6.2 eV on W, so the longitudinal modes and the highest frequency are less sure than the rest.", "The sums over the modes are given whether or not the crystal survives to each temperature, and leave out anharmonicity, thermal expansion and the spins' part.", "An instability between the calculated wavevectors could be missed, as could a weak one to a uniform strain.", "The Debye temperature is that of a Debye spectrum with the same mean frequency, and can lie far from the usual one, which rests on the sound waves.", "The dispersion's lines are in the reciprocal axes of the conventional cell, and run from Γ up to the wave that doubles the primitive cell. A point with * is interpolated, which is least sure for the lowest branches, and can make a real mode imaginary. At ζ = 0 the longitudinal modes have their shift for that direction.", "The values leave out spin–orbit coupling.", "The remaining notes are on the crystal's structure and ground state.", "In our tests on oxides, the gap in r²SCAN with a U missed measured ones by 0.5 eV on average, and was about as often too wide as too narrow.", "r²SCAN+U can choose the wrong magnetic order, or give one to a crystal that really has none."], "structure": {"cell": {"a": 4.627, "c": 8.963}, "sites": [["V", "4e", 0, 0, 0.3345], ["W", "2a", 0, 0, 0], ["O", "4f", 0.2924, 0.2924, 0], ["O", "8j", 0.3025, 0.3025, 0.3408]], "relaxed_in": "r²SCAN+U (U = 1 eV on V and 3 eV on W)", "starting_structure": "a measured one from the Crystallography Open Database"}, "values": {"has_imaginary_modes": false, "highest_frequency_cm-1": 843, "optical_frequencies_at_gamma_cm-1": [51, 51, 98, 98, 148, 167, 188, 188, 233, 238, 250, 250, 251, 257, 269, 269, 302, 302, 302, 302, 325, 335, 341, 341, 349, 364, 364, 390, 392, 392, 423, 438, 444, 444, 444, 473, 501, 501, 505, 532, 542, 542, 605, 605, 611, 616, 636, 661, 720, 825, 843], "frequencies_at_zone_boundary_cm-1": {"Z": [42, 42, 71, 71, 88, 88, 128, 128, 173, 173, 178, 178, 235, 235, 249, 249, 291, 291, 302, 302, 313, 313, 315, 315, 326, 326, 339, 339, 376, 376, 380, 380, 436, 436, 447, 447, 458, 458, 514, 514, 517, 517, 518, 518, 607, 607, 609, 609, 623, 623, 716, 716, 834, 834], "A": [63, 63, 92, 92, 153, 153, 160, 160, 206, 206, 240, 240, 241, 241, 246, 246, 248, 248, 284, 284, 289, 289, 336, 336, 340, 340, 341, 341, 366, 366, 397, 397, 408, 408, 443, 443, 444, 444, 478, 478, 500, 500, 514, 514, 534, 534, 612, 612, 682, 682, 734, 734, 825, 825], "M": [64, 64, 83, 83, 127, 127, 178, 178, 180, 180, 224, 224, 259, 259, 260, 260, 282, 282, 285, 285, 288, 288, 306, 306, 334, 334, 364, 364, 365, 365, 380, 380, 398, 398, 439, 439, 454, 454, 480, 480, 500, 500, 513, 513, 544, 544, 608, 608, 683, 683, 732, 732, 826, 826], "R": [88, 88, 138, 138, 145, 145, 182, 182, 192, 192, 227, 227, 235, 235, 260, 260, 272, 272, 285, 285, 295, 295, 306, 306, 321, 321, 360, 360, 374, 374, 390, 390, 419, 419, 442, 442, 459, 459, 489, 489, 521, 521, 565, 565, 583, 583, 597, 597, 683, 683, 722, 722, 822, 822], "X": [89, 89, 140, 140, 144, 144, 169, 169, 195, 195, 210, 210, 262, 262, 263, 263, 266, 266, 284, 284, 296, 296, 331, 331, 335, 335, 346, 346, 357, 357, 413, 413, 424, 424, 432, 432, 437, 437, 506, 506, 510, 510, 563, 563, 588, 588, 596, 596, 683, 683, 718, 718, 826, 826]}, "dispersion_cm-1": {"(ζ, 0, 0)": {"ζ = 0": [0, 0, 0, 51, 82, 98, 148, 167, 188, 188, 194, 233, 238, 250, 251, 257, 257, 269, 269, 302, 302, 302, 325, 335, 341, 341, 349, 364, 364, 366, 390, 392, 407, 423, 438, 444, 444, 444, 473, 501, 501, 505, 532, 542, 605, 605, 611, 616, 636, 661, 720, 736, 825, 843], "ζ = 1/4*": [62, 96, 104, 110, 115, 123, 173, 174, 177, 195, 224, 229, 233, 236, 248, 262, 268, 277, 285, 301, 303, 309, 328, 328, 330, 332, 342, 355, 363, 364, 400, 402, 410, 419, 432, 434, 442, 446, 488, 505, 510, 514, 538, 552, 598, 600, 600, 621, 646, 668, 707, 740, 821, 840], "ζ = 1/2": [89, 89, 140, 140, 144, 144, 169, 169, 195, 195, 210, 210, 262, 262, 263, 263, 266, 266, 284, 284, 296, 296, 331, 331, 335, 335, 346, 346, 357, 357, 413, 413, 424, 424, 432, 432, 437, 437, 506, 506, 510, 510, 563, 563, 588, 588, 596, 596, 683, 683, 718, 718, 826, 826]}, "(ζ, ζ, 0)": {"ζ = 0": [0, 0, 0, 51, 82, 98, 148, 167, 188, 188, 194, 233, 238, 250, 251, 257, 257, 269, 269, 302, 302, 302, 325, 335, 341, 341, 349, 364, 364, 366, 390, 392, 407, 423, 438, 444, 444, 444, 473, 501, 501, 505, 532, 542, 605, 605, 611, 616, 636, 661, 720, 736, 825, 843], "ζ = 1/4": [50, 77, 79, 115, 139, 145, 176, 184, 195, 201, 204, 220, 229, 231, 266, 268, 278, 279, 284, 290, 298, 298, 315, 319, 327, 333, 354, 360, 363, 366, 382, 408, 417, 418, 433, 437, 444, 464, 466, 502, 507, 511, 530, 542, 577, 598, 601, 606, 672, 685, 698, 748, 822, 833], "ζ = 1/2": [64, 64, 83, 83, 127, 127, 178, 178, 180, 180, 224, 224, 259, 259, 260, 260, 282, 282, 285, 285, 288, 288, 306, 306, 334, 334, 364, 364, 365, 365, 380, 380, 398, 398, 439, 439, 454, 454, 480, 480, 500, 500, 513, 513, 544, 544, 608, 608, 683, 683, 732, 732, 826, 826]}, "(0, 0, ζ)": {"ζ = 0": [0, 0, 0, 51, 51, 98, 98, 148, 167, 188, 188, 233, 238, 250, 250, 251, 269, 269, 297, 302, 302, 302, 302, 325, 335, 341, 341, 349, 364, 364, 392, 392, 423, 438, 444, 444, 444, 467, 501, 501, 505, 532, 542, 542, 581, 605, 605, 611, 616, 636, 700, 720, 825, 843], "ζ = 1/4*": [30, 30, 61, 61, 69, 93, 93, 156, 162, 182, 182, 209, 233, 239, 239, 279, 281, 285, 285, 302, 302, 305, 305, 330, 336, 336, 338, 342, 368, 368, 388, 388, 427, 442, 445, 445, 446, 465, 505, 505, 507, 525, 534, 534, 592, 607, 607, 613, 616, 632, 706, 720, 828, 840], "ζ = 1/2": [42, 42, 71, 71, 88, 88, 128, 128, 173, 173, 178, 178, 235, 235, 249, 249, 291, 291, 302, 302, 313, 313, 315, 315, 326, 326, 339, 339, 376, 376, 380, 380, 436, 436, 447, 447, 458, 458, 514, 514, 517, 517, 518, 518, 607, 607, 609, 609, 623, 623, 716, 716, 834, 834]}}, "density_of_states": {"bin_width_cm-1": 50, "percent_of_modes": [0, 5, 6, 7, 8, 13, 11, 9, 9, 6, 8, 4, 4, 3, 4, 0, 4]}, "mean_frequency_cm-1": 381, "mean_frequency_by_element_cm-1": {"V": 287, "W": 171, "O": 447}, "debye_temperature_of_the_mean_frequency_K": 730, "widest_gap_cm-1": 71, "branch_groups": [{"branches": 52, "range_cm-1": [0, 749], "kinetic_energy_percent": {"O": 65, "V": 23, "W": 12}}, {"branches": 2, "range_cm-1": [820, 843], "kinetic_energy_percent": {"O": 98}}], "zero_point_energy_meV_per_atom": 70.8, "vibrational_free_energy_meV_per_atom": {"50 K": 71, "100 K": 70, "200 K": 63, "298 K": 48, "600 K": -30, "1000 K": -189}, "vibrational_entropy_J_per_K_mol_atoms": {"50 K": 0.8, "100 K": 3.4, "200 K": 10.5, "298 K": 17.1, "600 K": 31.9, "1000 K": 44.0}, "isochoric_heat_capacity_J_per_K_mol_atoms": {"50 K": 1.9, "100 K": 6.4, "200 K": 14.3, "298 K": 18.6, "600 K": 23.0, "1000 K": 24.2}, "isochoric_specific_heat_at_298_K_J_per_g_K": 0.439, "mean_on_site_force_constant_N_per_m": {"V": 286, "W": 482, "O": 218}, "rms_displacement_along_one_axis_at_298_K_Å": {"V": 0.062, "W": 0.059, "O": 0.074}, "rms_displacement_along_one_axis_at_0_K_Å": {"V": 0.038, "W": 0.027, "O": 0.054}, "rms_displacement_by_axis_at_298_K_Å": {"V": {"c": 0.055, "perpendicular to c": 0.065}, "W": {"c": 0.056, "perpendicular to c": 0.06}, "O": {"c": 0.07, "perpendicular to c": 0.075}}}, "ground_state": {"method": "r²SCAN+U", "program": "dft", "energy_above_hull_meV_per_atom": 0, "magnetic_order": "antiferromagnetic"}, "notes_on_the_results": {"notes": ["The optical frequencies at Γ are without the shift of the longitudinal modes, which takes none above the highest.", "The zone's boundary is listed only where a wave doubles the cell. The softest mode there has 67% of its kinetic energy on W, 21% on V and 12% on O, and moves the atoms mostly perpendicular to c. W moves furthest.", "The forces are those of its calculated antiferromagnetic order at 0 K."]}, "run_times": {"this_property": ["r²SCAN+U single point, 26 runs (spin-polarised): from 29 s (18 atoms, 512 k-points) to 5.8 min (36 atoms, 256 k-points) on 16 vCPUs (AMD EPYC), summing to 93 min.", "r²SCAN+U single point, 16 runs (36 atoms, 256 k-points, spin-polarised): 4.4 to 6.6 min each on 16 vCPUs (AMD EPYC), summing to 84 min.", "r²SCAN+U single point, 18 runs (72 atoms, 128 k-points, spin-polarised): 5.0 to 7.0 min each on 32 vCPUs (AMD EPYC), summing to 1.7 h.", "PBEsol+U single point, 6 runs (18 atoms, spin-polarised): from 9 s (36 k-points, light settings) to 31 s (256 k-points) on 4 vCPUs (AMD EPYC), summing to 99 s.", "PBEsol+U search for the lowest filling of the orbitals, 2 runs (18 atoms, 18 k-points, spin-polarised, light settings): 8 to 52 s each on 4 vCPUs (AMD EPYC).", "PBEsol+U relaxation (18 atoms, 100 k-points, spin-polarised, 5 steps): 11 s on 16 vCPUs (AMD EPYC).", "PBEsol+U single point with band energies (18 atoms, 192 k-points, bands at 74 k-points, spin-polarised): 18 s on 16 vCPUs (AMD EPYC).", "PBEsol+U single point with band energies (18 atoms, 192 k-points, bands at 10 k-points, spin-polarised): 33 s on 4 vCPUs (AMD EPYC).", "PBEsol+U DFPT permittivity and Born charges with their ground state (18 atoms, 128 k-points, 400-point k-mesh for the field's response in a reduced basis, spin-polarised): 4.5 min on 32 vCPUs (AMD EPYC).", "phonopy, phonon spectrum and thermal properties from given force constants (18 atoms): 3 s on 4 vCPUs (AMD EPYC).", "phonopy, phonon density of states from given force constants (18 atoms): 2 s on 4 vCPUs (AMD EPYC).", "phonopy, phonon dispersion from given force constants (18 atoms): 2 s on 4 vCPUs (AMD EPYC).", "Together these used 106 vCPU-hours."]}}